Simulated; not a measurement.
{"formula": "KSnPS4", "space_group": "P2_1/c", "property": "doping limits", "method": {"name": "r²SCAN supercells of the charged native defects, at one k-point, corrected for their size, and set against HSE06's band edges", "program": "VASP 6.6.1, with our DFT code for the band edges and the permittivity, and pydefect 0.10.1 for the correction", "known_error": "Where two crystals' limits differed by 0.75 eV or more, the one with the lower value had reached the higher measured carrier density in 26 of 26 p-type pairs, mostly against three oxides, and 36 of 47 n-type ones, and in wide gaps the limits can be too hopeful by 0.7 eV or more."}, "notes": ["The limits are from vacancies of K, Sn, P and S; the vacancy of a whole PS₄ ion; interstitial K, Sn, P and S; the antisites S on K, S on P, S on Sn, K on S, P on Sn, Sn on K, K on Sn, P on S, Sn on S and Sn on P. Of the sites of S, only three were calculated. Net charges are in brackets, with any spin. With its electrons paired, each is taken at its usual charges, or, if it has none, at growing charges of both signs, up to one that is too great for it, and beyond 4 only as far as its ions' full charges lead. Unpaired electrons are tried where one of those states has a level for them. A listed state needn't be the defect's stable one anywhere in the gap, and at a high charge may include carriers that the host traps beside it. No molecular ion was calculated as an interstitial. The supercell has 56 atoms, and its images lie 11.1 Å apart. There, at one mean-value k-point, away from Γ, VASP relaxed 84 defect structures with PBEsol, and then, with r²SCAN, each defect's best at each charge that it held. A relaxation stops, often at its first step in the second functional, once it is predicted to gain under 4 meV more in the first or 8 meV in the second, and that gain is counted. One that runs out of steps may have up to 50 meV left. The size correction (after Kumagai and Oba) uses a static permittivity of 7 to 31 by axis.", "A limit is the Fermi level at which the first of these native defects costs nothing, and says nothing of whether a dopant dissolves or is shallow.", "The remaining notes are on the crystal's structure and ground state.", "The gap in r²SCAN is typically 20 to 30% too narrow, by our tests."], "caution": "Some of these results are doubtful; see the notes after them.", "values": {"host_band_gap_eV": 2.56, "p_type_limit_above_valence_band_eV": null, "n_type_limit_below_conduction_band_eV": 1.27, "growth_for_these_limits": "the best for each doping"}, "structure": {"cell": {"a": 6.928, "b": 12.227, "c": 11.417, "beta": 128.96}, "sites": [["K", "4e", 0.1074, 0.1049, 0.3716], ["Sn", "4e", 0.299, 0.6285, 0.6148], ["P", "4e", 0.3437, 0.1621, 0.1336], ["S", "4e", 0.1293, 0.2354, 0.6458], ["S", "4e", 0.127, 0.0833, 0.9276], ["S", "4e", 0.3886, 0.75, 0.8494], ["S", "4e", 0.4911, 0.5466, 0.1963]], "relaxed_in": "r²SCAN", "starting_structure": "a measured one from the Crystallography Open Database"}, "ground_state": {"method": "r²SCAN", "program": "our DFT code", "energy_above_hull_meV_per_atom": 0, "magnetic_order": "none"}, "notes_on_the_results": {"notes": ["Aligned by the mean electrostatic potential, HSE06's valence-band top lies 0.25 eV below r²SCAN's, and its conduction-band bottom 0.19 eV above r²SCAN's, whose gap is 2.12 eV with the supercell's settings. These values leave out spin–orbit coupling, which narrows the ground state's gap by 0.02 eV. The chemical potentials are bounded by the crystal's competing phases, calculated in our DFT code with r²SCAN at 0 K. Any lower form of its own formula is ignored.", "p-type limit: not settled, since the whole cell rearranged around interstitial P (5+), interstitial Sn (4+), P on Sn (3+) and one form of Sn on K (3+), which might pin first. The structures that did settle put it at 0.27 eV or more, counted from the valence-band top into the gap. With the Fermi level at that value, Sn on K (+) costs nothing. This is with chemical potentials, counted from the elements at 0 K, of −2.75 eV for K, −0.92 eV for Sn, −0.39 eV for P and −0.28 eV for S, in equilibrium with solid SnS₂ from the Materials Project, solid K₄P₂S₆ from the Materials Project and solid K₂P₂S₆ from the Materials Project.", "In that growth, with the Fermi level at the valence-band top, the formation energies, in the order in which the donors would pin it, are −0.27 eV for Sn on K (+), −0.67 eV for Sn on K (3+), −0.15 eV for interstitial Sn (2+), −0.10 eV for Sn on K (2+, spin 1/2), −0.09 eV for the S vacancy (2+), 0.09 eV for the PS₄ vacancy (3+), 0.12 eV for K on S (3+), 0.88 eV for K on S (2+, spin 1/2), 0.74 eV for interstitial K (+), 1.53 eV for S on Sn (2+), 0.80 eV for the S vacancy (+, spin 1/2), 0.87 eV for S on K (+), 1.78 eV for the PS₄ vacancy (2+, spin 1/2), 1.10 eV for K on S (+), 1.46 eV for interstitial Sn (+, spin 1/2) and 2.39 eV for S on P (+). Where a defect costs more at a greater charge, by these energies it never takes that charge with the Fermi level in the gap. Sn on K (+) has 6 S at 2.62 to 3.49 Å and 1 P at 3.24 Å, where K had 9 S at 3.23 to 3.85 Å and 1 P at 3.69 Å (of which 3 S are now 3.98 to 4.20 Å away), and lies 0.9 Å off the site.", "n-type limit: 1.27 eV, counted from the conduction-band bottom into the gap. With the Fermi level there, K on Sn (−) costs nothing. This is in the growth that favours n-type doping most, with chemical potentials, counted from the elements at 0 K, of −2.59 eV for K, −0.47 eV for Sn, −0.09 eV for P and −0.50 eV for S, in equilibrium with solid Sn₂P₂S₆ from the Materials Project, solid Sn₂S₃ from the Materials Project and solid SnS from the Materials Project.", "In that growth, with the Fermi level at the conduction-band bottom, the formation energies, in the order in which the acceptors would pin it, are −1.27 eV for K on Sn (−), −1.24 eV for the K vacancy (−), −2.11 eV for the Sn vacancy (2−), −0.73 eV for Sn on P (−), −0.97 eV for the S vacancy (2−), −0.45 eV for P on S (−), −0.34 eV for the Sn vacancy (−, spin 1/2), −0.78 eV for S on K (3−), −0.51 eV for interstitial S (2−), −0.11 eV for S on K (2−, spin 1/2), 0.14 eV for Sn on S (2−), 0.16 eV for the S vacancy (−, spin 1/2), 0.20 eV for S on K (−), 1.28 eV for Sn on S (−, spin 1/2), 1.39 eV for interstitial S (−, spin 1/2) and 1.42 eV for K on S (−). For the P vacancy (5−), interstitial S (3−), a lower form of S on K (3−), a lower form of K on S (−), K on S (3−), Sn on S (3−) and Sn on P (3−) there is only a rough estimate from PBEsol, by which each would pin the Fermi level later. K on Sn (−) has 7 S at 3.12 to 3.41 Å and 2 P at 3.53 to 3.79 Å, where Sn had 6 S at 2.72 to 3.35 Å and 2 P at 3.46 to 3.56 Å, and lies 0.4 Å off the site.", "HSE06 often falls short in a gap this wide. DD-RSH-CAM, a hybrid whose exact exchange follows the crystal's screening in r²SCAN, puts the band edges 3.1 eV apart, by our DFT code and without spin–orbit coupling. With its edges in place of HSE06's, the same defects would give an n-type limit of 1.59 eV. In our tests on four oxides and nitrides, published n-type limits lay within about 0.2 eV of DD-RSH-CAM's, and three p-type ones between the two hybrids'.", "S on K (3+) and S on Sn (+) are left out, since each doesn't hold that charge here, and takes electrons from the valence band or from distant atoms. Whether a defect holds a charge was tested only in PBEsol or r²SCAN, so a state that is left out might be held with the Fermi level between r²SCAN's band edge and HSE06's. A hole or an electron in a wide orbital that is made of a band's own states is taken to move with that band's edge from r²SCAN to HSE06. The formation energies above include that change, which is 0.25 eV for Sn on K (2+, spin 1/2).", "The remaining notes are on the crystal's structure and ground state.", "Its volume ends 8% larger than in the measured structure from which it began, which is beyond the usual error."]}, "run_times": {"this_property": ["Our DFT code, r²SCAN single point (28 atoms, 12 k-points): 18 s on 4 vCPUs (Intel Xeon 6975P-C).", "Our DFT code, HSE06 single point with band energies (28 atoms, 12 k-points, bands at 1 k-point): 3.4 min on 32 vCPUs (Intel Xeon).", "Our DFT code, r²SCAN single point with band energies (28 atoms, 45 k-points, bands at 4 k-points): 25 s on 4 vCPUs (AMD EPYC 9R45).", "Our DFT code, r²SCAN DFPT Γ-point phonons, permittivity and Born charges with their ground state (28 atoms, 24 k-points, further k-points of its own for the field's response): 8 s on one H100 GPU.", "Our DFT code, r²SCAN DFPT Γ-point phonons with their ground state (28 atoms, 84 k-points): 4.1 min on 16 vCPUs (AMD EPYC).", "pydefect, finite-size charge corrections, 116 runs: 2 to 3 s each on 4 vCPUs, summing to 4.9 min.", "Our DFT code, r²SCAN DFPT permittivity and Born charges with their ground state (28 atoms, 24 k-points, further k-points of its own for the field's response): 5 s on one H100 GPU.", "Our DFT code, RPA@r²SCAN dielectric matrix at one q-point with its ground state (28 atoms, 2 k-points, 3,137 empty bands, 100 eV screening cutoff): 11 min on 16 vCPUs (Intel Xeon).", "Our DFT code, DD-RSH-CAM single point (28 atoms, 12 k-points): 2.9 min on 32 vCPUs (Intel Xeon).", "Our DFT code, DD-RSH-CAM's screened stand-in single point with band energies (28 atoms, 12 k-points, bands at 1 k-point): 2.9 min on 32 vCPUs (Intel Xeon).", "Its runs, timed or not, include those on the perfect crystal, and any on an element, but not those behind its hull of competing phases."]}}